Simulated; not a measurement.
{"material": "amorphous SiO₂/largely crystalline HfO₂ with an oxide layer of 50% Nd and 50% U, at 3.6×10¹⁴ cations/cm²", "family": "thinner and thicker dipole layers between amorphous silica and largely crystalline hafnia", "design": {"dopant": "U", "codopant": "Nd", "share": 50, "cations": 4}, "added_cations_1e14_per_cm2": {"Nd": 1.81, "U": 1.81}, "method": "Learned potentials made this structure. NEP89 quenched the two films, and PET-MAD relaxed them, and then, with every mass set to 25 u, melted the middle of the stack at 5000 K, held it at 3200 K for 4.5 ps, cooled it to 1400 K in 9 ps and then to 100 K, and relaxed it. r²SCAN in our DFT code at 500 eV (PAW, Γ point, dipole correction) then relaxed it for up to 12 steps, towards 0.12 eV/Å. Atoms tagged 0 stayed where the potentials put them, and those tagged 2 moved as one body. The undoped stacks' and crystalline oxides' values were calculated beforehand in our DFT code, with the same PAW files. A threshold shift is the vacuum step of a blank, which is the same stack with a layer of HfO₂, less this stack's. The learned potential is poor for open 4f shells, so it melted La in place of Nd, and only the DFT relaxation tells the two apart. There Nd is trivalent, with its 4f electrons held in the core, so their levels are left out of the gap. The blank's layer has as many cations as this one. What HSE06 adds to the blank is taken from a blank with eight. No cell was tested for whether bonds still join the silica to the hafnia.", "check_against_measurements": "At this dose the method failed its check. With La, Al and Y, mean shifts from the blank were 0.165 V off, where predicting no shift gives 0.166, though the three came out in the measured order. From the stack with no layer, which wasn't the check's zero, they were 0.05 V off. The measured values were interpolated or scaled from other doses, and the other elements and quantities are unchecked at this one. No measured shift was compared for Nd. No measured shift was compared for U.", "limits": "There is no silicon channel, gate metal or fixed charge, and the layer was put at the interface by hand. The potentials have no explicit long-range electrostatics. PET-MAD's energies favour large dipoles more than r²SCAN's do, so it probably exaggerates differences between layers. The slab's free faces can set its gap. The melt's height is fixed by an assumed volume for each oxide, which the added thickness mostly repeats.", "note": "This is one small glass. Its step scatters from glass to glass by 0.6 to 1.2 V, depending on the layer, so only the mean of many is a prediction. A state's shares are as our DFT code divides it among the atoms, and another division would give other shares.", "caution": "Some of these results are doubtful; see the notes after them.", "zero_of_the_shifts": "The blank only adds HfO₂ to HfO₂, which should shift nothing, yet its vacuum step lies 0.21 ± 0.05 V from that of the stack with no layer, for an unknown cause. So the zero of these shifts is unsure by about that much, and those from the blank were mostly more negative than the measured ones.", "threshold_shift_of_all_cells_V": {"mean": -0.228, "standard_error": 0.063, "cells": 125, "mean_from_the_stack_with_no_layer": -0.016}, "r2SCAN": {"vacuum_step_hafnia_less_silica_eV": -0.592, "slab_gap_eV": 0.857, "highest_filled_state_shares": {"Si": 0.0, "O": 0.96, "Hf": 0.04, "U": 0.0, "Nd": 0.0}, "lowest_empty_state_shares": {"Si": 0.0, "O": 0.1, "Hf": 0.0, "U": 0.9, "Nd": 0.0}, "threshold_shift_V": -1.344, "largest_force_left_eV_per_angstrom": 0.18, "dopants": {"Nd": {"effective_coordination_number": 5.85, "oxygen_bond_angstrom": 2.424, "share_of_its_oxygens_on_Si": 0.17, "share_of_its_oxygens_on_Hf": 0.75}, "U": {"effective_coordination_number": 3.93, "oxygen_bond_angstrom": 1.981, "share_of_its_oxygens_on_Si": 0.5, "share_of_its_oxygens_on_Hf": 0.38}}, "Si_O_Si_bridges": 43, "oxygens_on_one_Si": 10, "O_O_bonds": 0}, "structure_from_the_learned_potentials": {"cell_angstrom": [10.5, 10.5, 28.0], "elements": "Si O O O O Si Si O O O Si O Si O O Si Si O Si Si O O O O O O O Si O O Si O O O O O O O Si O Si Si O O Si O Si O O O O Si O O O O Si O O O Si O O Si O O Si O O Si Si Si O Hf Hf O O O O O O O O Hf O Hf O O O O O Hf O Hf O Hf O O O O O Hf Hf O O Hf Hf O O O O O Hf Hf O O O O Hf Hf O O O O Hf Hf O O O O Hf Hf O O Hf Hf O Hf Hf O O O Hf O O U O Nd O O O Nd O O O U O", "tags": "0000010110110111001010101011001011000011011001010110110111100001101001002212221211111122212121211221211122121112221111221221121112222221122122111111111111111", "positions_angstrom": [[2.89, 8.423, 5.638], [7.888, 6.806, 5.986], [8.286, 2.009, 6.965], [9.665, 8.575, 5.49], [4.387, 8.602, 5.063], [9.681, 3.772, 11.746], [6.776, 9.222, 8.52], [4.234, 3.321, 9.68], [4.81, 3.803, 14.459], [8.072, 8.752, 7.656], [9.527, 10.476, 12.122], [8.703, 7.133, 10.514], [1.938, 3.24, 6.705], [7.112, 10.437, 9.465], [0.308, 4.785, 12.32], [9.26, 5.805, 9.761], [1.843, 8.073, 8.179], [3.144, 2.26, 6.226], [8.328, 7.626, 12.038], [1.388, 6.0, 6.18], [6.38, 2.206, 10.404], [4.971, 0.527, 5.473], [3.004, 9.282, 12.15], [1.742, 9.541, 5.281], [0.368, 5.849, 9.955], [8.966, 5.626, 8.175], [8.698, 4.581, 10.698], [3.483, 9.271, 15.448], [0.643, 9.047, 7.638], [0.4, 2.81, 6.401], [0.428, 1.393, 9.988], [2.182, 4.626, 5.942], [4.372, 7.577, 11.078], [5.982, 6.078, 14.342], [7.006, 9.18, 5.228], [5.868, 2.868, 5.917], [1.496, 6.551, 7.711], [10.315, 5.756, 5.882], [2.799, 8.01, 11.174], [6.237, 7.876, 9.278], [8.16, 8.385, 6.061], [6.801, 0.711, 10.841], [10.038, 0.743, 13.417], [10.125, 0.452, 6.01], [8.85, 5.644, 6.551], [2.036, 1.716, 10.047], [0.329, 9.528, 6.1], [2.167, 8.311, 9.725], [4.987, 1.571, 7.977], [10.282, 2.628, 10.794], [1.984, 6.79, 11.837], [9.874, 1.693, 6.982], [0.039, 0.072, 10.834], [5.499, 0.111, 11.584], [2.157, 7.042, 5.203], [6.092, 5.592, 10.945], [5.889, 7.122, 10.652], [2.334, 4.351, 10.794], [6.719, 8.04, 11.788], [5.635, 9.435, 7.393], [4.702, 1.822, 6.384], [6.578, 3.609, 8.279], [3.113, 8.473, 7.255], [1.28, 5.471, 11.243], [0.202, 0.161, 17.792], [1.97, 3.516, 8.29], [2.638, 3.202, 9.717], [10.328, 1.296, 8.467], [8.047, 4.34, 6.087], [5.548, 2.661, 9.074], [7.188, 3.207, 6.809], [5.518, 9.542, 5.779], [3.411, 2.207, 21.11], [10.41, 0.736, 22.503], [10.219, 1.804, 18.851], [6.906, 2.206, 21.114], [5.156, 4.694, 22.879], [5.162, 7.135, 22.93], [5.274, 8.287, 19.324], [5.162, 9.943, 22.876], [8.637, 3.128, 19.32], [10.409, 8.157, 17.18], [8.918, 5.043, 15.563], [4.726, 9.911, 18.444], [7.738, 8.272, 16.333], [10.275, 6.936, 18.819], [10.408, 4.734, 20.922], [10.405, 7.458, 21.117], [10.416, 9.985, 20.918], [6.683, 5.487, 16.778], [1.663, 9.94, 22.873], [1.626, 9.335, 17.553], [3.408, 4.735, 20.924], [3.462, 2.376, 18.766], [10.409, 2.209, 21.116], [6.888, 1.888, 18.809], [2.52, 5.297, 15.337], [3.409, 7.455, 21.12], [8.657, 4.694, 22.878], [6.253, 0.187, 17.35], [6.913, 7.454, 21.111], [8.857, 9.51, 17.501], [7.68, 6.583, 15.292], [0.562, 3.07, 14.83], [1.663, 1.882, 22.926], [3.412, 0.736, 22.501], [6.703, 0.486, 15.372], [8.655, 7.138, 22.937], [3.99, 8.088, 14.401], [4.472, 10.477, 14.875], [2.927, 0.442, 18.167], [3.415, 9.98, 20.919], [6.909, 5.988, 22.506], [8.657, 3.324, 21.405], [1.555, 2.745, 19.298], [8.798, 3.284, 12.973], [10.044, 2.798, 17.121], [5.067, 1.138, 19.376], [6.908, 0.738, 22.505], [8.658, 8.574, 21.402], [4.216, 6.043, 17.34], [1.656, 4.69, 22.878], [8.663, 9.947, 22.87], [5.181, 3.546, 19.227], [9.36, 2.091, 14.683], [1.658, 8.571, 21.402], [8.473, 0.644, 18.793], [9.236, 8.906, 12.371], [8.11, 0.693, 11.727], [5.157, 1.887, 22.932], [5.158, 3.326, 21.404], [5.162, 8.572, 21.403], [1.653, 7.133, 22.932], [6.909, 9.984, 20.921], [10.404, 5.986, 22.508], [8.612, 4.352, 17.412], [1.919, 9.53, 15.533], [1.66, 3.324, 21.402], [3.406, 5.986, 22.509], [8.64, 0.428, 15.848], [8.657, 1.887, 22.932], [6.91, 4.732, 20.923], [1.291, 4.102, 16.326], [3.812, 8.819, 16.973], [3.077, 3.343, 17.036], [4.95, 9.226, 13.002], [8.47, 5.879, 18.708], [6.624, 4.35, 12.85], [7.175, 2.105, 14.452], [8.837, 8.422, 19.23], [7.161, 2.906, 17.186], [6.101, 6.075, 18.992], [1.52, 8.148, 19.204], [6.664, 9.529, 13.92], [8.334, 6.559, 13.225], [4.514, 5.025, 15.839], [0.297, 5.309, 17.65]]}, "structure_after_r2SCAN": {"cell_angstrom": [10.5, 10.5, 28.0], "elements": "Si O O O O Si Si O O O Si O Si O O Si Si O Si Si O O O O O O O Si O O Si O O O O O O O Si O Si Si O O Si O Si O O O O Si O O O O Si O O O Si O O Si O O Si O O Si Si Si O Hf Hf O O O O O O O O Hf O Hf O O O O O Hf O Hf O Hf O O O O O Hf Hf O O Hf Hf O O O O O Hf Hf O O O O Hf Hf O O O O Hf Hf O O O O Hf Hf O O Hf Hf O Hf Hf O O O Hf O O U O Nd O O O Nd O O O U O", "tags": "0000010110110111001010101011001011000011011001010110110111100001101001002212221211111122212121211221211122121112221111221221121112222221122122111111111111111", "positions_angstrom": [[2.89, 8.423, 5.638], [7.888, 6.806, 5.986], [8.286, 2.009, 6.965], [9.665, 8.575, 5.49], [4.387, 8.602, 5.063], [9.563, 3.762, 11.688], [6.776, 9.222, 8.52], [4.197, 3.299, 9.696], [4.494, 3.471, 14.348], [8.072, 8.752, 7.656], [9.424, 10.425, 12.157], [8.597, 7.12, 10.542], [1.938, 3.24, 6.705], [7.08, 10.495, 9.404], [0.185, 4.772, 12.293], [9.202, 5.825, 9.762], [1.843, 8.073, 8.179], [3.144, 2.26, 6.226], [8.206, 7.591, 12.068], [1.388, 6.0, 6.18], [6.361, 2.248, 10.424], [4.971, 0.527, 5.473], [2.864, 9.332, 12.083], [1.742, 9.541, 5.281], [0.309, 5.894, 9.971], [8.966, 5.626, 8.175], [8.625, 4.567, 10.613], [3.07, 9.168, 15.256], [0.643, 9.047, 7.638], [0.4, 2.81, 6.401], [0.372, 1.371, 10.012], [2.182, 4.626, 5.942], [4.29, 7.636, 11.076], [5.634, 5.79, 14.234], [7.006, 9.18, 5.228], [5.868, 2.868, 5.917], [1.496, 6.551, 7.711], [10.315, 5.756, 5.882], [2.707, 7.999, 11.171], [6.209, 7.92, 9.328], [8.16, 8.385, 6.061], [6.734, 0.714, 10.8], [9.844, 0.702, 13.472], [10.125, 0.452, 6.01], [8.85, 5.644, 6.551], [1.984, 1.701, 10.072], [0.329, 9.528, 6.1], [2.097, 8.304, 9.726], [4.987, 1.571, 7.977], [10.221, 2.626, 10.769], [1.929, 6.768, 11.849], [9.874, 1.693, 6.982], [-0.044, 0.062, 10.876], [5.362, 0.147, 11.454], [2.157, 7.042, 5.203], [5.975, 5.597, 10.941], [5.809, 7.136, 10.685], [2.264, 4.343, 10.797], [6.606, 8.049, 11.856], [5.635, 9.435, 7.393], [4.702, 1.822, 6.384], [6.578, 3.609, 8.279], [3.113, 8.473, 7.255], [1.198, 5.457, 11.253], [-0.338, -0.036, 17.548], [1.97, 3.516, 8.29], [2.591, 3.183, 9.733], [10.328, 1.296, 8.467], [8.047, 4.34, 6.087], [5.528, 2.678, 9.073], [7.188, 3.207, 6.809], [5.518, 9.542, 5.779], [2.839, 2.025, 20.874], [9.838, 0.554, 22.267], [9.682, 1.574, 18.626], [6.335, 2.024, 20.878], [4.584, 4.512, 22.643], [4.59, 6.953, 22.694], [4.702, 8.02, 19.1], [4.591, 9.761, 22.64], [8.036, 2.922, 19.039], [9.852, 7.978, 16.92], [8.361, 4.565, 15.301], [4.205, 9.639, 18.214], [7.248, 7.967, 16.149], [9.719, 6.806, 18.594], [9.836, 4.552, 20.686], [9.833, 7.276, 20.881], [9.844, 9.803, 20.682], [6.289, 5.132, 16.69], [1.091, 9.758, 22.638], [1.071, 9.136, 17.257], [2.836, 4.553, 20.688], [2.92, 2.111, 18.583], [9.837, 2.027, 20.88], [6.316, 1.569, 18.681], [2.194, 5.094, 15.228], [2.837, 7.273, 20.884], [8.085, 4.512, 22.642], [5.873, -0.192, 17.285], [6.341, 7.272, 20.875], [8.253, 9.345, 17.258], [7.309, 6.298, 15.134], [0.277, 3.0, 14.673], [1.091, 1.7, 22.69], [2.84, 0.554, 22.265], [6.21, 0.893, 15.457], [8.083, 6.956, 22.701], [3.792, 8.08, 14.219], [4.049, 10.464, 14.843], [2.4, 0.223, 17.905], [2.843, 9.798, 20.683], [6.337, 5.806, 22.27], [8.085, 3.142, 21.169], [0.999, 2.561, 19.032], [8.607, 3.246, 12.833], [9.493, 2.556, 16.863], [4.5, 0.867, 19.185], [6.336, 0.556, 22.269], [8.086, 8.392, 21.166], [3.845, 5.772, 17.183], [1.084, 4.508, 22.642], [8.091, 9.765, 22.634], [4.671, 3.291, 18.997], [9.019, 2.102, 14.61], [1.086, 8.389, 21.166], [7.978, 0.437, 18.658], [9.145, 8.847, 12.413], [8.002, 0.604, 11.72], [4.585, 1.705, 22.696], [4.586, 3.144, 21.168], [4.59, 8.39, 21.167], [1.081, 6.951, 22.696], [6.338, 9.802, 20.685], [9.832, 5.804, 22.272], [8.133, 4.148, 17.27], [1.493, 9.352, 15.246], [1.088, 3.142, 21.166], [2.834, 5.804, 22.274], [8.079, 0.391, 15.718], [8.085, 1.705, 22.696], [6.338, 4.55, 20.687], [0.901, 3.951, 16.2], [3.298, 8.582, 16.748], [2.67, 3.115, 16.85], [4.773, 9.351, 12.949], [7.969, 5.687, 18.544], [6.395, 4.125, 12.762], [6.879, 2.162, 14.154], [8.275, 8.242, 18.981], [6.458, 2.419, 16.865], [5.634, 5.886, 18.822], [0.971, 7.983, 18.944], [6.331, 9.787, 13.878], [8.141, 6.487, 13.224], [4.167, 4.689, 15.731], [-0.33, 5.111, 17.398]]}, "notes_on_the_results": {"known_limit": "Where our DFT code holds a lanthanide's 4f shell in the core, it uses pslibrary's PAW files with an added f projector. That projector was set by agreement with VASP, so a repeat in VASP isn't wholly independent. "}, "run_times": ["melt and quench of 2 cells with the learned potential PET-MAD, 64 runs (157 atoms): 1,991 to 5,179 s each on 4 vCPUs (AMD EPYC, Intel Xeon).", "r²SCAN relaxation in our DFT code, 126 runs (157 atoms): 367 to 2,082 s each on 16 vCPUs (AMD EPYC, Intel Xeon).", "HSE06 single point in our DFT code, 4 runs (157 atoms): 545 to 947 s each on 16 vCPUs (AMD EPYC)."]}